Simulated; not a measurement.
{"formula": "La2Cu2Al", "space_group": "C2/c", "property": "optical response and colour of a metal", "method": {"name": "r²SCAN", "program": "dft", "known_error": "In our tests on 21 metals, its reflectance near 633 nm missed the measured one by 4 percentage points in the median, but by 19 to 28 in copper, TiN and AuAl₂, and in an earlier test by 38 in VN."}, "notes": ["The spectrum is that of independent particles, without local fields or spin–orbit coupling. The free electrons' damping isn't calculated, but taken as 0.1 eV. The transitions between bands are smeared by 0.1 eV, and their lifetimes, which would smooth peaks and dips, are left out.", "A reflectance is a flat surface's at normal incidence, and the colour is that of its mirror reflection in daylight. They and ε are means over polarisations. The film is free-standing and has that mean ε, and the sunlight is AM1.5G. The sphere is far smaller than the wavelength, and a value for a range is a mean over photon energy.", "r²SCAN puts the filled d bands of Cu too high, so any transitions from them begin too low, in a true metal by some tenths of an eV. r²SCAN misplaces the f levels of La, so the transitions from or to them are unreliable.", "The lowest plasmon is taken as the first energy at which ε₁ rises through zero with an ε₂ under 2, or under 5 if that zero is sharp. The strongest peak of energy loss can lie far higher. Over 8 eV ε₁ often grazes zero, so the plasmon can be many eV wide, and another zero could have counted. Its energy hasn't been tested against measurement."], "structure": {"cell": {"a": 9.94, "b": 5.732, "c": 8.211, "beta": 105.33}, "sites": [["La", "8f", 0.1476, 0.1557, 0.1508], ["Cu", "8f", 0.1365, 0.3627, 0.4975], ["Al", "4e", 0, 0.6449, 0.25]], "relaxed_in": "r²SCAN", "starting_structure": "a calculated one from the Alexandria database"}, "values": {"unscreened_plasma_energy_of_free_electrons_eV": 2.74, "least_unscreened_plasma_energy_over_polarisations_eV": 2.49, "polarisation_of_plasmon_and_onset": "in the direction in which the crystal conducts best", "lowest_plasmon_eV": 11.89, "interband_onset_eV": null, "reflectance_percent": {"450 nm": 54, "550 nm": 62, "633 nm": 64, "650 nm": 64}, "permittivity_at_633_nm": {"ε1": -9.8, "ε2": 20}, "interband_ε2": {"0.5 eV": 86, "0.75 eV": 51, "1 eV": 46, "1.25 eV": 38, "1.5 eV": 30, "2 eV": 19, "3 eV": 7.8, "5 eV": 6.5}, "plasmonic_quality_−ε1/ε2_at_633_nm": 0.5, "colour_CIELAB": {"L*": 83, "a*": -2, "b*": 6, "C*": 6}, "sunlight_absorbed_by_an_opaque_piece_percent": 36, "daylight_through_a_10_nm_film_percent": 26, "width_of_hyperbolic_range_eV": 0.0, "absorption_of_a_small_sphere_in_water_um2_per_um3": {"400 to 700 nm": 22, "700 to 1350 nm": 4.3}, "mean_interband_ε2_from_800_to_2500_nm": 47}, "ground_state": {"method": "r²SCAN", "program": "dft", "energy_above_hull_meV_per_atom": 17, "magnetic_order": "none"}, "notes_on_the_results": {"notes": ["The free electrons' plasma energy is 2.74 eV (3.2 at 14° from a, 2.5 along b and 2.5 at 29° from c). The plasmon is given for light polarised in the direction in which the crystal conducts best. With the transitions between bands, the lowest plasmon lies at 11.89 eV, where that polarisation's ε₁ rises through zero and ε₂, with the free electrons' part, is 0.50.", "Up to 8 eV, the mean ε₂ of the transitions between bands has a local peak of 9.6 at 3.7 eV. For light polarised in the direction in which the crystal conducts best, the ε₂ of the transitions between bands is already over 1 at 0.3 eV, the lowest energy that is looked at, so no onset is given. A clear window, in which it stays under 1 just above the plasmon, is looked for only where the plasmon lies under 5 eV.", "At 633 nm, by axis, ε is −14 + 24i along a, −9.9 + 20i along b and −5.9 + 15i perpendicular to the ab plane. Depending on the polarisation, the reflectance runs from 59 to 69%, a contrast of 10 points.", "The absorption of a small sphere of it in water has no strong, clear peak between 0.5 and 5 eV, but rises to 79 μm² per μm³ by 5 eV. The sphere's plasmon needs ε₁ near −3.5 and a small ε₂.", "From 3.18 eV to 3.73 eV, ε₁ is negative for one polarisation and positive for another, and that is the widest of several such stretches. But to count as hyperbolic it has to be larger in size than ε₂ in both, and no such range is 0.05 eV wide. Within that stretch it comes nearest at 3.28 eV, where ε is −2.5 + 7.4i at 10° from a and 0.68 + 8.8i nearly perpendicular to the ab plane.", "The remaining notes are on the crystal's structure and ground state.", "Another structure of this formula, one from Alexandria in space group Immm, lies 7 meV per atom below the crystal."]}, "run_times": {"this_property": ["r²SCAN single point with independent-particle optics (10 atoms, 288 k-points, 177 bands, k·p interpolation between the k-points): 72 s on 16 vCPUs (AMD EPYC)."]}}